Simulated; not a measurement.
{"material": "amorphous Ta₈₄Al₁₆ oxide", "nominal_atomic_percent": {"Al": 4.79, "O": 70.06, "Ta": 25.15}, "how_its_cells_were_made": "The learned potential PET-MAD-S 1.6 cooled 6 melts of about 100 atoms (starting temperature 4300 to 4400 K) at 94 to 97 K/ps, with its pressure corrected to DFT's, to 45% of their starting temperature, and then to 300 K in a few ps. VASP, in r²SCAN+rVV10 without spin, then relaxed each glass's atoms and volume at 0 K. Springs kept the hot anions from pairing. So fast a quench leaves more disorder than a real glass has, and the composition may really crystallise or unmix.", "cell": "Number 4 of 6. One cell's values scatter about the glass's.", "atoms_in_the_cell": {"Al": 4, "O": 71, "Ta": 26}, "structure": {"method": "A learned potential's quench, last relaxed in r²SCAN+rVV10 by our DFT code.", "cubic_cell_side_angstrom": 11.235, "positions_angstrom": {"Al": [[10.78, 8.77, 4.44], [5.06, 10.6, 5.01], [11.12, 2.76, 10.11], [2.15, 10.44, 3.66]], "O": [[4.71, 6.31, 10.38], [1.56, 2.02, 9.46], [9.58, 3.1, 11.17], [4.88, 6.44, 3.88], [0.64, 4.16, 11.02], [2.44, 10.99, 11.05], [6.28, 1.86, 1.91], [3.72, 9.42, 7.63], [0.78, 8.21, 7.5], [0.08, 2.75, 1.81], [1.92, 9.24, 2.38], [3.32, 10.32, 5.06], [6.42, 3.81, 11.2], [5.0, 4.28, 2.4], [0.84, 3.3, 4.54], [1.35, 10.84, 7.15], [3.06, 4.95, 7.74], [10.64, 3.82, 8.76], [7.33, 6.86, 9.64], [3.13, 5.11, 0.73], [5.74, 9.06, 4.66], [9.89, 9.09, 5.91], [7.6, 5.69, 4.31], [10.35, 4.75, 3.18], [5.0, 0.29, 10.26], [3.43, 0.02, 2.48], [8.45, 4.08, 1.96], [6.13, 6.44, 1.19], [5.5, 0.75, 3.99], [7.73, 0.39, 5.27], [3.03, 2.41, 6.81], [7.69, 8.0, 3.14], [7.11, 2.94, 4.19], [9.78, 4.34, 5.48], [3.77, 2.17, 0.77], [7.68, 1.44, 10.42], [3.43, 2.78, 3.63], [9.98, 9.66, 3.17], [1.35, 6.23, 9.38], [6.59, 7.03, 6.34], [0.98, 0.51, 3.67], [10.43, 1.1, 9.86], [2.12, 7.86, 0.04], [9.38, 10.13, 8.42], [8.67, 1.42, 1.87], [10.24, 7.97, 9.65], [11.03, 7.02, 4.4], [2.19, 5.43, 4.07], [4.19, 2.9, 9.31], [5.49, 11.06, 6.66], [8.77, 1.85, 7.53], [4.6, 8.86, 0.79], [5.72, 5.03, 8.09], [1.16, 9.33, 4.81], [7.46, 8.46, 0.34], [2.77, 7.36, 6.35], [7.04, 11.13, 8.52], [3.4, 0.49, 8.48], [8.99, 7.1, 7.51], [9.41, 5.58, 11.18], [9.05, 10.38, 0.22], [5.52, 8.96, 9.41], [0.15, 2.16, 6.87], [8.28, 4.53, 7.59], [5.99, 2.43, 7.08], [0.53, 5.33, 6.57], [9.43, 2.04, 4.1], [4.6, 4.29, 5.63], [7.35, 10.61, 2.63], [0.42, 6.0, 1.4], [9.77, 7.93, 1.18]], "Ta": [[8.92, 0.07, 9.89], [5.01, 10.56, 8.53], [6.41, 7.35, 4.45], [8.49, 4.16, 3.94], [9.86, 3.36, 7.21], [3.45, 1.36, 10.31], [10.42, 4.47, 1.2], [5.14, 5.0, 0.62], [7.31, 6.08, 7.84], [7.53, 1.09, 3.42], [10.1, 8.57, 7.67], [2.26, 9.26, 6.45], [8.58, 9.26, 2.03], [3.95, 4.71, 3.99], [9.01, 7.34, 10.84], [7.15, 1.0, 6.94], [2.79, 9.43, 0.8], [5.75, 7.79, 10.91], [0.36, 5.28, 4.63], [4.51, 3.66, 7.58], [0.01, 2.04, 3.53], [1.72, 1.41, 7.61], [7.81, 2.59, 0.63], [4.39, 1.64, 2.54], [1.81, 6.27, 7.56], [1.65, 5.93, 0.01]]}}, "density": {"method": "The volume that VASP's r²SCAN+rVV10 gave after the learned potential's quench.", "known_error": "It was 4% from the measured density (root mean square) in 45 oxide glasses and dense films.", "g_per_cm3": 6.96}, "thermal_conductivity": {"method": "Calculated by the harmonic theory of Allen and Feldman, in r²SCAN+rVV10 without spin, by our plane-wave PAW DFT code. That relaxed the cell's atoms again at its volume, to 0.003 eV/Å, and found its force constants by perturbation theory, at 500 eV and Γ. They were interpolated to 4×4×4 wavevectors, with the long-ranged forces of the Born charges. A mode's diffusivity sums its couplings to the others by the heat flux, and we gave that sum's delta function a Gaussian's standard deviation of 1.1 meV, which is four spacings of the lower half of the modes. The modes have Bose–Einstein statistics, and the structure is frozen at every temperature. Anharmonicity, the long free paths of sound waves, any electrons' heat and a film's interfaces are left out.", "known_error": "It usually reads low, and it failed its check on films. For about 55 bulk oxide glasses at room temperature, it gave a median 0.8 of the measured value, and 0.65 to 1.1 for eight in ten. About a quarter of those were measured as diffusivities, which we multiplied by our own heat capacities. For 19 oxide and nitride films the median was 0.8 too, but that range was 0.5 to 1.6, and it predicted the changes between one laboratory's films no better than assuming none. In–Zn and In–Ga–Zn oxides read 0.45 to 0.75, and no oxide of Hf or Zr could be checked. Other temperatures are nearly unchecked, and the cold values can be much lower still, as Si₃N₄'s was at 100 K.", "at_300_k_w_per_m_k": 0.65, "along_x_y_and_z_at_300_k_w_per_m_k": [0.608, 0.722, 0.62], "by_temperature_w_per_m_k": {"100 K": 0.353, "150 K": 0.467, "200 K": 0.547, "250 K": 0.606, "300 K": 0.65, "400 K": 0.71, "500 K": 0.746, "600 K": 0.769}}, "dielectric_response": {"method": "Perturbation theory in r²SCAN+rVV10 by our DFT code, on a shifted 2×2×2 mesh, with the ions' part from the harmonic modes at Γ. One soft mode can dominate that part in a cell.", "known_error": "These weren't themselves checked against measurements. In 356 oxide cells both constants were a median 2% above those of a method in VASP, whose static constant erred by about 25% against measured oxides. That one was 1.6 to 1.8 times too high for five of nine films with much La or Zr, and only 0.4 to 0.6 of the four highest measured constants, those of Nb₂O₅, SrTa₂O₆, LaLuO₃ and a bismuth borate.", "electronic_dielectric_constant": 3.98, "static_dielectric_constant": 15.5, "mean_born_charges_e": {"Al": 3.58, "O": -2.38, "Ta": 5.94}}, "run_times": ["r²SCAN+rVV10 relaxation, perturbation theory with a field and Allen–Feldman sums in our DFT code (101 atoms): 605 s on 16 vCPUs (AMD EPYC)."]}